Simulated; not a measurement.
{"formula": "Au2Zn2Al", "space_group": "Cmc2_1", "property": "optical response and colour of a metal", "method": {"name": "r²SCAN", "program": "dft", "known_error": "In our tests on 21 metals, its reflectance near 633 nm missed the measured one by 4 percentage points in the median, but by 19 to 28 in copper, TiN and AuAl₂, and in an earlier test by 38 in VN."}, "notes": ["The spectrum is that of independent particles, without local fields or spin–orbit coupling. The free electrons' damping isn't calculated, but taken as 0.1 eV. The transitions between bands are smeared by 0.1 eV, and their lifetimes, which would smooth peaks and dips, are left out.", "A reflectance is a flat surface's at normal incidence, and the colour is that of its mirror reflection in daylight. They and ε are means over polarisations. The film is free-standing and has that mean ε, and the sunlight is AM1.5G. The sphere is far smaller than the wavelength, and a value for a range is a mean over photon energy. The dip is the lowest clear local minimum from 390 to 750 nm, and its place is only rough.", "r²SCAN puts the filled d bands of Au too high, so any transitions from them begin too low, in a true metal by some tenths of an eV.", "The lowest plasmon is taken as the first energy at which ε₁ rises through zero with an ε₂ under 2, or under 5 if that zero is sharp. The strongest peak of energy loss can lie far higher. Over 8 eV ε₁ often grazes zero, so the plasmon can be many eV wide, and another zero could have counted. Its energy hasn't been tested against measurement."], "caution": "The crystal's structure or ground state is in some doubt; see the notes after the results.", "structure": {"cell": {"a": 4.306, "b": 13.777, "c": 5.515}, "sites": [["Au", "4a", 0, 0.0471, 0], ["Au", "4a", 0, 0.2716, 0.0356], ["Zn", "4a", 0, 0.3379, 0.5548], ["Zn", "4a", 0, 0.4556, 0.1735], ["Al", "4a", 0, 0.1392, 0.4134]], "relaxed_in": "r²SCAN", "starting_structure": "a calculated one from the Alexandria database"}, "values": {"unscreened_plasma_energy_of_free_electrons_eV": 5.88, "least_unscreened_plasma_energy_over_polarisations_eV": 4.29, "polarisation_of_plasmon_and_onset": "along a", "lowest_plasmon_eV": 12.85, "interband_onset_eV": null, "reflectance_percent": {"450 nm": 64, "550 nm": 63, "633 nm": 66, "650 nm": 68}, "permittivity_at_633_nm": {"ε1": -11, "ε2": 19}, "dip_in_reflectance": {"wavelength_nm": 570, "reflectance_percent": 62}, "interband_ε2": {"0.5 eV": 117, "0.75 eV": 82, "1 eV": 51, "1.25 eV": 32, "1.5 eV": 22, "2 eV": 18, "3 eV": 15, "5 eV": 4.1}, "plasmonic_quality_−ε1/ε2_at_633_nm": 0.58, "colour_CIELAB": {"L*": 83, "a*": 2, "b*": -1, "C*": 2}, "sunlight_absorbed_by_an_opaque_piece_percent": 28, "daylight_through_a_10_nm_film_percent": 22, "width_of_hyperbolic_range_eV": 0.0, "absorption_of_a_small_sphere_in_water_um2_per_um3": {"400 to 700 nm": 13, "700 to 1350 nm": 3.1}, "mean_interband_ε2_from_800_to_2500_nm": 56}, "ground_state": {"method": "r²SCAN", "program": "dft", "energy_above_hull_meV_per_atom": 46, "magnetic_order": "none"}, "notes_on_the_results": {"notes": ["The free electrons' plasma energy is 5.88 eV (7.6 along a, 4.3 along b and 5.3 along c). The plasmon is given for light polarised along a, where the crystal conducts best. With the transitions between bands, the lowest plasmon lies at 12.85 eV, where that polarisation's ε₁ rises through zero and ε₂, with the free electrons' part, is 1.5.", "For light polarised along a, the ε₂ of the transitions between bands is already over 1 at 0.3 eV, the lowest energy that is looked at, so no onset is given. A clear window, in which it stays under 1 just above the plasmon, is looked for only where the plasmon lies under 5 eV.", "At 633 nm, by axis, ε is −12 + 11i along a, −0.95 + 21i along b and −20 + 24i along c. Depending on the polarisation, it reflects 70% along a, 55% along b and 74% along c, a contrast of 19 points.", "The absorption of a small sphere of it in water has no strong, clear peak between 0.5 and 5 eV, but rises to 131 μm² per μm³ by 5 eV. The sphere's plasmon needs ε₁ near −3.5 and a small ε₂.", "From 2.02 eV to 2.40 eV, ε₁ is negative for one polarisation and positive for another. But to count as hyperbolic it has to be larger in size than ε₂ in both, and no such range is 0.05 eV wide. Within that stretch it comes nearest at 2.20 eV, where ε is −6.8 + 15i along a, 2.0 + 23i along b and −16 + 17i along c.", "The remaining notes are on the crystal's structure and ground state.", "The crystal lies 46 meV per atom above another structure of this formula, one from our own calculations in space group P2_1/m."]}, "run_times": {"this_property": ["r²SCAN single point with independent-particle optics (10 atoms, 420 k-points, 210-point k-mesh for the optics, 117 bands, k·p interpolation between the k-points): 1.7 min on 4 vCPUs (AMD EPYC)."]}}